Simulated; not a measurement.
{"formula": "ScZnInSn", "space_group": "Pmmm", "property": "relaxed structure and formation energy", "method": {"name": "r²SCAN", "program": "dft", "known_error": "On alloys and other crystals with few anions or none in our tests, it missed measured formation enthalpies by 0.05 eV per atom and volumes by 1.5% on average. Its competing phases and elements may have used any of our builds. Put on one zero, their energies agreed within 0.13 meV per atom in nine of ten, but about one magnetic run in fifty ended in another state."}, "notes": ["A learned potential took the relaxation's first steps, and DFT finished it. No distortion of lower symmetry was looked for, except any that an order of spins or orbitals brings, so the crystal may be unstable against one.", "The values with spin–orbit coupling rest on a further run, with no atom moved. All the others leave it out.", "The hull is built from a list of measured and predicted phases of these elements, in the same method. Most of those were relaxed by a learned potential and then loosely by DFT, which in a few left the potential's cell as it was.", "In our tests the cohesive energies of 22 transition metals missed by 0.4 eV per atom on average, and a compound carries its elements' errors in proportion.", "The states at the Fermi level are averaged over about 0.1 eV.", "Our list of phases has no other structure of this formula, so none was compared.", "r²SCAN puts grey tin, the reference for Sn, about 0.1 eV per atom too far below white tin, the metal (against the real difference in Mehl et al., arXiv:2010.07168). So a metal's formation energy can be about 0.1 eV too high for each Sn atom, as our fit to measured intermetallics also finds, with a wide scatter. That changes its energy above the hull only where elemental Sn is a competing phase."], "values": {"formation_energy_eV_per_atom": -0.345, "energy_above_hull_meV_per_atom": 47, "cohesive_energy_eV_per_atom": 3.13, "band_gap_eV": 0.0, "states_at_fermi_level_per_eV_per_atom": 0.45, "unenhanced_sommerfeld_coefficient_mJ_per_K2_per_mol_of_atoms": 1.07, "density_g_per_cm3": 6.9, "volume_Å3_per_atom": 20.69, "magnetic_order": "none", "formation_energy_with_spin_orbit_eV_per_atom": -0.346, "band_gap_with_spin_orbit_eV": 0.0, "states_at_fermi_level_with_spin_orbit_per_eV_per_atom": 0.46, "dimensions_of_bonding": 3, "is_polar": false, "nearest_neighbours_Å": {"Sc–Sn": 3.03, "Zn–In": 3.03}, "neighbours": {"Sc": "4 Sn at 3.03 Å, 4 In at 3.10 Å and 4 Zn at 3.12 Å [cuboctahedron]", "Zn": "4 In at 3.03 Å, 4 Sn at 3.10 Å and 4 Sc at 3.12 Å [cuboctahedron]", "In": "4 Zn at 3.03 Å, 4 Sc at 3.10 Å and 4 Sn at 3.12 Å [cuboctahedron]", "Sn": "4 Sc at 3.03 Å, 4 Zn at 3.10 Å and 4 In at 3.12 Å [cuboctahedron]"}, "lowest_mixture_of_other_formulas": [{"formula": "ScZnSn", "space_group": "P6_3/mmc", "share_of_atoms": 0.467, "formation_energy_eV_per_atom": -0.508, "structure_is_by_analogy": true}, {"formula": "ScIn3", "space_group": "Pm-3m", "share_of_atoms": 0.333, "formation_energy_eV_per_atom": -0.396, "structure_is_from": "the Materials Project"}, {"formula": "Sc2Zn17", "space_group": "R-3m", "share_of_atoms": 0.106, "formation_energy_eV_per_atom": -0.212, "structure_is_by_analogy": true}, {"formula": "Sn", "share_of_atoms": 0.094}], "energy_above_that_mixture_meV_per_atom": 47}, "structure": {"cell": {"a": 4.252, "b": 4.306, "c": 4.521}, "sites": [["Sc", "1a", 0, 0, 0], ["Zn", "1g", 0, 0.5, 0.5], ["In", "1d", 0.5, 0, 0.5], ["Sn", "1f", 0.5, 0.5, 0]], "relaxed_in": "r²SCAN", "before_relaxation": {"source": "a calculated one from the Alexandria database", "space_group": "Pmmm", "cell": {"a": 4.261, "b": 4.363, "c": 4.569}, "sites": [["Sc", "1a", 0, 0, 0], ["Zn", "1g", 0, 0.5, 0.5], ["In", "1d", 0.5, 0, 0.5], ["Sn", "1f", 0.5, 0.5, 0]]}}, "notes_on_the_results": {"notes": ["The formation energy is relative to hcp Sc (ferromagnetic in r²SCAN, unlike the real metal; the moments lower that metal by about 40 meV per Sc atom), hcp Zn, tetragonal In and grey Sn.", "No lower state came from starting with parallel or opposed spins."]}, "run_times": {"relaxation_and_ground_state": ["The learned potential PET-MAD, first guess at the structure, which DFT may not use (4 atoms): 15 s on 4 vCPUs (AMD EPYC).", "r²SCAN single point, 10 runs: from 7 s (4 atoms, 360 k-points, light settings) to 13 s (8 atoms, 192 k-points, spin-polarised, light settings) on 4 vCPUs (AMD EPYC), summing to 99 s.", "r²SCAN relaxation (4 atoms, 432 k-points, 4 steps): 14 s on 4 vCPUs (AMD EPYC).", "r²SCAN relaxation (4 atoms, 2,420 k-points, 5 steps): 21 s on 16 vCPUs (AMD EPYC).", "r²SCAN single point with band energies (4 atoms, 560 k-points, bands at 426 k-points): 13 s on 4 vCPUs (AMD EPYC).", "r²SCAN single point with density of states (4 atoms, 2,000 k-points): 21 s on 4 vCPUs (AMD EPYC).", "r²SCAN+SOC single point with density of states (4 atoms, 2,000 k-points): 25 s on 16 vCPUs (AMD EPYC).", "Together these used 23 vCPU-minutes."]}}